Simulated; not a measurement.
{"formula": "C9H5FN2O3", "space_group": "P2_1/c", "property": "relaxed structure and formation energy", "method": {"name": "r²SCAN+rVV10", "program": "dft", "known_error": "On molecular and organic crystals with hydrogen in our tests, none with a Hubbard U, it put 14 formation energies 0.1 eV per atom below their measured enthalpies, and made volumes 5% too small, on average. Its competing phases and elements may have used any of our builds. Put on one zero, their energies agreed within 0.13 meV per atom in nine of ten, but about one magnetic run in fifty ended in another state."}, "notes": ["The hull is built from a list of measured and predicted phases of these elements, in the same method. Most of those were relaxed by a learned potential and then loosely by DFT, which in a few left the potential's cell as it was.", "The formation energy leaves out zero-point energy, which matters with so much hydrogen.", "The cohesive energy is relative to free atoms, and not to free molecules.", "An organic compound can lie far above the hull and still keep, since its bonds change only over high barriers.", "The groups are judged by their atoms' distances, and leave out bonds to metals.", "A label such as C1 counts that element's sites, in the structure's order.", "The formation energy is relative to graphite, H₂ molecules, O₂ molecules, N₂ molecules and F₂ molecules.", "Our list of phases has no other structure of this formula, so none was compared.", "In a crystal of molecules, the gap in r²SCAN+rVV10 was typically 35 to 45% narrower than by G₀W₀ in our tests."], "caution": "Some of these results are doubtful; see the notes after them.", "structure": {"cell": {"a": 10.436, "b": 6.908, "c": 11.93, "beta": 110.02}, "sites": [["C", "4e", 0.0436, 0.2094, 0.4095], ["C", "4e", 0.0669, 0.0517, 0.3468], ["C", "4e", 0.1218, 0.2277, 0.5283], ["C", "4e", 0.1656, 0.5854, 0.9033], ["C", "4e", 0.2208, 0.0931, 0.5881], ["C", "4e", 0.241, 0.566, 0.0238], ["C", "4e", 0.2889, 0.1082, 0.7173], ["C", "4e", 0.3572, 0.2356, 0.2921], ["C", "4e", 0.3947, 0.1952, 0.9059], ["H", "4e", -0.0368, 0.1873, 0.8693], ["H", "4e", 0.0052, 0.0357, 0.2537], ["H", "4e", 0.1838, 0.7076, 0.854], ["H", "4e", 0.3153, 0.6749, 0.0696], ["H", "4e", 0.4493, 0.2419, 0.4919], ["O", "4e", 0.354, 0.0139, 0.9028], ["O", "4e", 0.373, 0.0203, 0.1535], ["O", "4e", 0.4514, 0.5622, 0.8406], ["N", "4e", 0.286, 0.5424, 0.2831], ["N", "4e", 0.3953, 0.0526, 0.2597], ["F", "4e", 0.0968, 0.1244, 0.0913]], "relaxed_in": "r²SCAN+rVV10", "before_relaxation": {"source": "a measured one from the Crystallography Open Database", "space_group": "P2_1/c", "cell": {"a": 11.133, "b": 6.743, "c": 12.213, "beta": 109.96}, "sites": [["C", "4e", 0.071, 0.2224, 0.4278], ["C", "4e", 0.0861, 0.0609, 0.3686], ["C", "4e", 0.138, 0.2353, 0.5425], ["C", "4e", 0.1678, 0.5829, 0.9233], ["C", "4e", 0.2207, 0.0955, 0.602], ["C", "4e", 0.2345, 0.568, 0.0412], ["C", "4e", 0.2852, 0.1104, 0.728], ["C", "4e", 0.3603, 0.2384, 0.2978], ["C", "4e", 0.3937, 0.1973, 0.9072], ["H", "4e", 0.0152, 0.1768, 0.8899], ["H", "4e", 0.0396, 0.0491, 0.2896], ["H", "4e", 0.1795, 0.6925, 0.8818], ["H", "4e", 0.289, 0.6698, 0.0795], ["H", "4e", 0.4432, 0.2329, 0.4728], ["O", "4e", 0.3455, 0.0194, 0.9078], ["O", "4e", 0.3845, 0.0315, 0.162], ["O", "4e", 0.4572, 0.557, 0.8403], ["N", "4e", 0.2754, 0.5351, 0.2919], ["N", "4e", 0.4031, 0.0594, 0.2647], ["F", "4e", 0.1208, 0.1058, 0.1022]]}}, "values": {"formation_energy_eV_per_atom": -0.116, "energy_above_hull_meV_per_atom": 523, "cohesive_energy_eV_per_atom": 5.12, "band_gap_eV": 2.55, "gap_is_direct": true, "least_direct_gap_eV": 2.55, "density_g_per_cm3": 1.71, "volume_Å3_per_atom": 10.1, "magnetic_order": "none", "covalent_groups_of_non_metals_per_formula_unit": {"C9H5FN2O3": 1}, "dimensions_of_bonding": 0, "is_polar": false, "nearest_neighbours_Å": {"C–H": 1.08, "O–N": 1.23, "C–N": 1.31, "C–O": 1.32, "C–F": 1.35, "C–C": 1.36}, "neighbours": {"C1, C2, C4 and C6": "1 H at 1.08 Å and 2 C at 1.38 to 1.40 Å (C–C–C 118 to 121°)", "C3": "1 F at 1.35 Å and 2 C at 1.38 and 1.39 Å", "C5": "3 C (1 at 1.39, 1 at 1.40 and 1 at 1.46 Å)", "C7": "1 N at 1.31 Å and 2 C at 1.43 and 1.46 Å", "C8": "2 C at 1.36 and 1.43 Å and 1 N at 1.42 Å", "C9": "1 H at 1.08 Å, 1 O at 1.32 Å and 1 C at 1.36 Å (O–C–C 109°)", "H1, H2, H3, H4 and H5": "1 C at 1.08 Å", "O1": "1 C at 1.32 Å and 1 N at 1.41 Å (C–O–N 110°)", "O2 and O3": "1 N at 1.23 Å", "N1": "1 C at 1.31 Å and 1 O at 1.41 Å (C–N–O 106°)", "N2": "2 O at 1.23 Å (124° apart) and 1 C at 1.42 Å", "F": "1 C at 1.35 Å"}, "lowest_mixture_of_other_formulas": [{"formula": "C", "share_of_atoms": 0.35}, {"formula": "C3H3O3N3", "space_group": "C2/c", "share_of_atoms": 0.25, "formation_energy_eV_per_atom": -0.711, "structure_is_from": "the Materials Project"}, {"formula": "NH4HF2", "space_group": "Pmna", "share_of_atoms": 0.2, "formation_energy_eV_per_atom": -1.183, "structure_is_from": "the Materials Project"}, {"formula": "NH4HCO3", "space_group": "Pccn", "share_of_atoms": 0.125, "formation_energy_eV_per_atom": -0.965, "structure_is_from": "the Materials Project"}, {"formula": "CO2", "space_group": "Pa-3", "share_of_atoms": 0.075, "formation_energy_eV_per_atom": -1.384, "structure_is_from": "the Materials Project"}], "energy_above_that_mixture_meV_per_atom": 523}, "measured": ["Measured at 298 K: a = 11.133 Å, b = 6.743 Å, c = 12.213 Å and β = 109.96° (Zhang et al., RSC Advances, 2022; COD 7245468). The relaxed volume is 6.2% smaller. In the measured cell, the relaxed fractional coordinates put the farthest atom 0.55 Å from its measured place. One C atom's 2 nearest C in the measured crystal lie at a mean of 1.35 Å, and in the relaxed one the same atoms lie at a mean of 1.38 Å. One C atom's nearest N in the measured crystal lies at 1.28 Å, and in the relaxed one those two lie 1.31 Å apart. Either the calculation or the measurement may be at fault, since published coordinates are often much less sure than the cell."], "notes_on_the_results": {"notes": ["DFT reaches this structure both by itself and after a learned potential has taken the relaxation's first steps. No distortion of lower symmetry was looked for, except any that an order of spins or orbitals brings, so the crystal may be unstable against one.", "Its volume ends 6% smaller and its cell's a ends 6% shorter than in the measured structure from which it began. The calculation leaves out thermal and zero-point expansion.", "The strongest bonds, judged by their lengths, form separate C₉H₅O₃N₂F groups, and the shortest contact between those is H–H at 2.23 Å. Between atoms other than H it is O–O at 2.93 Å.", "No moments survive from a start with parallel spins.", "The band gap is direct, at Γ."]}, "run_times": {"relaxation_and_ground_state": ["The learned potential PET-MAD, first guess at the structure, which DFT may not use (80 atoms): 48 s on 4 vCPUs (AMD EPYC).", "r²SCAN+rVV10 single point, 2 runs (80 atoms, 12 k-points, spin-polarised): 19 to 40 s each on 16 vCPUs (Intel Xeon).", "r²SCAN+rVV10 relaxation, 5 runs (80 atoms): from 18 s (12 k-points, 2 steps) to 56 s (9 k-points, 13 steps) on 16 vCPUs (Intel Xeon), summing to 3.0 min.", "r²SCAN+rVV10 single point with band energies, 2 runs (80 atoms, 12 k-points): 18 s (bands at 5 k-points) and 54 s (bands at 59 k-points) on 16 vCPUs (Intel Xeon).", "Together these used 86 vCPU-minutes."]}}